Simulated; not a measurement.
{"formula": "Rb2CaCdSb2", "space_group": "Ibam", "property": "electric field gradients and quadrupole couplings", "method": {"name": "r²SCAN+rVV10", "program": "dft", "known_error": "In our tests on 74 crystals, 83 quadrupole couplings of various elements lay typically 10% from the measured ones, and within 25% four times in five, though small ones can be far off."}, "notes": ["The gradients are for atoms at rest. Vzz is the tensor's principal value of largest size. A coupling is the size of eQVzz/h, for the isotope's tabulated quadrupole moment Q (Stone, IAEA, INDC(NDS)-0833, 2021).", "Spin–orbit coupling is left out, which can move the gradients at and beside Sb. In our tests it moved some heavy elements' by next to nothing, and Bi's in Bi₂Se₃ by over half.", "The remaining notes are on the crystal's structure and ground state.", "The gap in r²SCAN+rVV10 is typically 20 to 30% too narrow, by our tests.", "With spin–orbit coupling a gap in r²SCAN+rVV10 is usually too narrow, so it needn't be nearer the real one than the gap without."], "structure": {"cell": {"a": 7.166, "b": 16.825, "c": 7.303}, "sites": [["Rb", "8j", 0.2361, 0.3231, 0], ["Ca", "4a", 0, 0, 0.25], ["Cd", "4b", 0.5, 0, 0.25], ["Sb", "8j", 0.2358, 0.5988, 0]], "relaxed_in": "r²SCAN+rVV10", "starting_structure": "a calculated one from the Alexandria database"}, "values": {"sites": {"Rb": {"Vzz_1e21_V_per_m2": -2.19, "asymmetry": 0.54, "isotope": "87Rb", "quadrupole_coupling_size_MHz": 7.08, "highest_NQR_line_MHz": 3.71}, "Ca": {"Vzz_1e21_V_per_m2": 1.75, "asymmetry": 0.5, "isotope": "43Ca", "quadrupole_coupling_size_MHz": 1.73, "highest_NQR_line_MHz": 0.36}, "Cd": {"Vzz_1e21_V_per_m2": -2.77, "asymmetry": 0.2}, "Sb": {"Vzz_1e21_V_per_m2": -18.2, "asymmetry": 0.57, "Vzz_axis": "at 88° to its shortest bond (to Cd)", "isotope": "121Sb", "quadrupole_coupling_size_MHz": 239, "highest_NQR_line_MHz": 67.8}}}, "ground_state": {"method": "r²SCAN+rVV10", "program": "dft", "energy_above_hull_meV_per_atom": 0, "magnetic_order": "none"}, "notes_on_the_results": {"notes": ["By Löwdin's projections, Sb's p orbital along the axis of Vzz holds 1.59 electrons, and the two across it 1.48 each on average. These counts move charge from anions to cations, so they compare only between sites with like neighbours, and to about 0.03 electron. In our tests an imbalance of under 0.2 electron followed the gradient poorly."]}, "run_times": {"this_property": ["r²SCAN+rVV10 single point with electric field gradients (12 atoms, 96 k-points): 79 s on 4 vCPUs (Intel Xeon).", "r²SCAN+rVV10 single point (12 atoms, 96 k-points): 1.7 min on 4 vCPUs (Intel Xeon).", "Together these used 12 vCPU-minutes."]}}